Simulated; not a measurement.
{"formula": "La6Pt13Zn4", "space_group": "Im-3m", "property": "relaxed structure and formation energy", "method": {"name": "r²SCAN", "program": "our DFT code", "known_error": "On alloys and other crystals with few anions or none in our tests, it missed measured formation enthalpies by 0.05 eV per atom and volumes by 1.5% on average. Its competing phases and elements may have used any of our builds. Put on one zero, their energies agreed within 0.13 meV per atom in nine of ten, but about one magnetic run in fifty ended in another state."}, "notes": ["A learned potential took the relaxation's first steps, and DFT finished it. No distortion of lower symmetry was looked for, except any that an order of spins or orbitals brings, so the crystal may be unstable against one.", "The values with spin–orbit coupling rest on a further run, with no atom moved. All the others leave it out. In our tests on six compounds, our DFT code and VASP differed by 0.01 eV per atom on average in the coupling's effect on the formation energy.", "The hull is built from a list of measured and predicted phases of these elements, in the same method. Most of those were relaxed by a learned potential and then loosely by DFT, which in a few left the potential's cell as it was.", "In our tests the cohesive energies of 22 transition metals missed by 0.4 eV per atom on average, and a compound carries its elements' errors in proportion.", "The states at the Fermi level are averaged over about 0.1 eV.", "A label such as Pt1 counts that element's sites, in the structure's order.", "The formation energy is relative to double hcp La, fcc Pt and hcp Zn.", "Our list of phases has no other structure of this formula, so none was compared."], "values": {"formation_energy_eV_per_atom": -1.074, "energy_above_hull_meV_per_atom": 0, "cohesive_energy_eV_per_atom": 5.57, "band_gap_eV": 0.0, "states_at_fermi_level_per_eV_per_atom": 0.43, "unenhanced_sommerfeld_coefficient_mJ_per_K2_per_mol_of_atoms": 1.02, "density_g_per_cm3": 13.13, "volume_Å3_per_atom": 19.97, "magnetic_order": "none", "formation_energy_with_spin_orbit_eV_per_atom": -1.037, "band_gap_with_spin_orbit_eV": 0.0, "states_at_fermi_level_with_spin_orbit_per_eV_per_atom": 0.44, "dimensions_of_bonding": 3, "is_polar": false, "nearest_neighbours_Å": {"Pt–Zn": 2.64, "La–Pt": 2.95}, "neighbours": {"La": "9 Pt (1 at 2.95, 4 at 3.08 and 4 at 3.16 Å), 4 Zn at 3.48 Å and 1 La at 3.82 Å", "Pt1": "6 La at 2.95 Å [octahedron]", "Pt2": "2 Zn at 2.64 Å, 4 Pt at 2.81 Å and 4 La (2 at 3.08 and 2 at 3.16 Å)", "Zn": "6 Pt at 2.64 Å"}, "lowest_mixture_of_other_formulas": [{"formula": "LaPt3Zn2", "space_group": "P6/mmm", "share_of_atoms": 0.522, "formation_energy_eV_per_atom": -0.927, "structure_is_by_analogy": true}, {"formula": "La7Pt16", "space_group": "I-42m", "share_of_atoms": 0.25, "formation_energy_eV_per_atom": -1.148, "structure_is_by_analogy": true}, {"formula": "La3Pt4", "space_group": "R-3", "share_of_atoms": 0.228, "formation_energy_eV_per_atom": -1.23, "structure_is_from": "the Materials Project"}], "energy_above_that_mixture_meV_per_atom": -23}, "structure": {"cell": {"a": 9.721}, "sites": [["La", "12e", 0.3036, 0, 0], ["Pt", "2a", 0, 0, 0], ["Pt", "24h", 0, 0.3243, 0.3243], ["Zn", "8c", 0.25, 0.25, 0.25]], "relaxed_in": "r²SCAN", "before_relaxation": {"source": "a guess, made by putting other elements into another crystal's structure, and relaxing or resizing it with learned potentials", "space_group": "Im-3m", "cell": {"a": 9.732}, "sites": [["La", "12e", 0.304, 0, 0], ["Pt", "2a", 0, 0, 0], ["Pt", "24h", 0, 0.3214, 0.3214], ["Zn", "8c", 0.25, 0.25, 0.25]]}}, "notes_on_the_results": {"notes": ["The relaxed crystal is itself among the listed phases, one built by analogy with a form of La₆Pd₁₃Zn₄.", "No lower state came from starting with parallel or opposed spins."]}, "run_times": {"relaxation_and_ground_state": ["The learned potential PET-MAD, first guess at the structure, which DFT may not use (23 atoms): 9 s on 4 vCPUs (AMD EPYC).", "Our DFT code, r²SCAN single point, 5 runs (23 atoms): from 18 s (3×3×3 k-mesh, spin-polarised) to 37 s (6×6×6 k-mesh) on 4 vCPUs (Intel Xeon), summing to 1.9 min.", "Our DFT code, r²SCAN single point, 8 runs (spin-polarised, light settings): from 5 s (23 atoms, 5×5×5 k-mesh) to 33 s (46 atoms, 64 k-points) on 16 vCPUs, summing to 2.1 min.", "Our DFT code, r²SCAN relaxation (23 atoms, 5×5×5 k-mesh, 6 steps): 35 s on 16 vCPUs (Intel Xeon).", "Our DFT code, r²SCAN single point with band energies (23 atoms, 5×5×5 k-mesh, bands at 29 k-points): 8 s on 16 vCPUs (AMD EPYC).", "Our DFT code, r²SCAN single point with density of states (23 atoms, 4×4×4 k-mesh, 8×8×8 k-mesh for the density of states): 12 s on 16 vCPUs (Intel Xeon).", "Our DFT code, r²SCAN+SOC single point with density of states (23 atoms, 4×4×4 k-mesh, 8×8×8 k-mesh for the density of states): 62 s on 16 vCPUs (Intel Xeon).", "Together these used 73 vCPU-minutes."]}}